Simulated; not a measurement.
{"formula": "V2CrPd6", "space_group": "Fmmm", "property": "magnetic ground state among collinear orders", "method": {"name": "r²SCAN", "program": "dft", "known_error": "On metals of V to Ni other than oxides and halides in our tests, it told rightly whether a magnet has a net moment or is an antiferromagnet in 82 of 96, made strong magnets' net moments 14% too large on average, and gave moments to 13 of 22 that have no magnetic order. Its competing phases and elements may have used any of our builds. Put on one zero, their energies agreed within 0.13 meV per atom in nine of ten, but about one magnetic run in fifty ended in another state."}, "notes": ["The moments are spins alone, and a site's is that within a sphere whose radius is about 0.4 of its atom's shortest bond.", "r²SCAN puts the magnetic metals Cr, Fe and Co too low in energy beside many of their compounds, so one that has been made can seem unstable, most of all where that element is among its competing phases.", "Plain r²SCAN's moments in the antiferromagnetic metals that we tested were about right where the measured ones are large, but 1 to 2 μB too high where those are about 2 μB or less. Plain r²SCAN also gives moments, small or large, to many metals that have no magnetic order."], "caution": "Some of these results are doubtful; see the notes after them.", "structure": {"cell": {"a": 3.887, "b": 11.578, "c": 11.674}, "sites": [["V", "8i", 0, 0, 0.3341], ["Cr", "4a", 0, 0, 0], ["Pd", "8h", 0, 0.3389, 0], ["Pd", "16m", 0, 0.1599, 0.1673]], "relaxed_in": "r²SCAN", "starting_structure": "a calculated one from the Alexandria database"}, "values": {"magnetic_order": "antiferromagnetic", "kind_of_order_is_decided_in_this_method": true, "net_moment_μB_per_formula_unit": 0.0, "site_moments_μB": {"V": [1.66, -1.66], "Cr": [3.05, -3.05]}, "list_of_orders": [{"order": "Cr opposed to V (spins opposed in none of the V–V pairs at 2.74 Å, all of the Cr–V pairs at 2.82 Å, all at 3.90 Å, none of the V–V pairs at 5.92 Å and none at 5.95 Å)", "energy_meV_per_magnetic_atom": -143}, {"order": "spins opposed in half of the V–V pairs at 2.74 Å, half of the Cr–V pairs at 2.82 Å, all at 3.90 Å, half of the V–V pairs at 5.92 Å and half at 5.95 Å", "energy_meV_per_magnetic_atom": -133}, {"order": "spins opposed in none of the V–V pairs at 2.74 Å, all of the Cr–V pairs at 2.82 Å, all at 3.90 Å, all of the V–V pairs at 5.92 Å and all at 5.95 Å", "energy_meV_per_magnetic_atom": -123}, {"order": "the ground state's order (spins opposed in all of the V–V pairs at 2.74 Å, all of the Cr–V pairs at 2.82 Å, none at 3.90 Å, none of the V–V pairs at 5.92 Å and all at 5.95 Å)", "energy_meV_per_magnetic_atom": -117}, {"order": "parallel spins (1.3 μB on V)", "energy_meV_per_magnetic_atom": 0}]}, "ground_state": {"method": "r²SCAN", "program": "dft", "energy_above_hull_meV_per_atom": 15}, "notes_on_the_results": {"notes": ["By their coarse meshes of k-points, the list's energies can be several meV off.", "Spins are opposed in all of the Cr–V pairs at 2.74 Å and in all of the V–V pairs at 2.76 Å. The spins form alternating (100) layers, 1.9 Å apart.", "This is the lowest state found from 11 collinear starts. The list's distances and energies, per V or Cr atom, are from rougher runs with fewer k-points, on the structure relaxed from parallel spins. With the two compared states relaxed and with the full k-points, this state lies 156 meV per V or Cr atom below parallel spins. The order that is lowest in the list ends 5.2 meV per V or Cr atom above this one. The list leaves out further states, from −100 up."]}}